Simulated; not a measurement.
{"formula": "HgGa2Se4", "space_group": "I-4", "property": "an insulator's band gap by Slater's half-occupation idea, a semilocal stand-in for GW", "method": {"name": "the DFT-1/2 method, starting from the crystal as relaxed in r²SCAN+rVV10", "program": "VASP 6.6.1; Quantum ESPRESSO 7.5 for the free atoms' tabulated potentials", "run_in": "PBEsol-1/2", "in_general": "Ferreira, Marques and Teles's method (2008) adds to PBEsol the change in an atom's potential on losing half an electron, cut off to give the widest gap. It is self-consistent, without spin–orbit coupling. Against Tran and Blaha's measured gaps (2017), ours average 0.3 eV too wide for 32 semiconductors (at worst 1.0), and too narrow for five wide-gap oxides (0.5), seven wide-gap halides (1.0), and copper(I) oxide and halides (0.9). Quantum ESPRESSO's atomic code gives that change in the potential, and VASP the levels. Our own scripts trim the change, add it to the PAW data, choose the shells and radii, and find the band edges.", "caveats": ["Its base functional and its rule for d shells were kept here partly because the alternatives overshot measured gaps further, and this crystal may have been among those compared."]}, "caution": "Some of these results are doubtful; see the notes after them.", "values": {"band_gap_in_PBEsol-1/2_in_eV": 2.02, "excess_of_the_least_direct_gap_over_the_band_gap_in_PBEsol-1/2_in_eV": 0}, "structure": {"cell": {"a": 5.756, "c": 10.782}, "sites": [["Hg", "2a", 0, 0, 0], ["Ga", "2b", 0, 0, 0.5], ["Ga", "2c", 0, 0.5, 0.25], ["Se", "8g", 0.2227, 0.24, 0.64]], "relaxed_in": "r²SCAN+rVV10", "starting_structure": "a calculated one from the Materials Project"}, "notes_on_the_results": {"notes": ["Band gap in PBEsol-1/2, by VASP, on the structure that r²SCAN+rVV10 gave: 2.02 eV, direct, at Γ.", "In plain PBEsol, the valence top's projection on the atoms' orbitals is 83% Se p. Half an electron was taken from Se 4p.", "The radius was scanned on a coarser k-mesh, where plain PBEsol gives a gap of 0.91 eV. With Se 4p's potential cut off at 1.66, 1.94 and 2.27 Å, the gap is 1.83, 2.01 and 1.81 eV, so 1.94 Å was taken.", "With the correction, Hg 5d holds 11% of the top on that mesh, short of the quarter from which a shell is corrected. Correcting it too would give 2.16 eV there, in place of 2.01. That threshold is only a convention, and a like crystal may fall on its other side.", "With the correction, the projection is 80% Se p and 11% Hg d at the valence top, and 27% Se s, 25% Ga s, 25% Se p and 22% Hg s at the conduction bottom.", "Band gap in r²SCAN+rVV10 itself, by our DFT code in the ground state: 1.41 eV, direct, at Γ."]}, "run_times": {"this_calculation": ["VASP, PBEsol-1/2 ground state and band-edge search, with the coarser runs that choose the correction (7 atoms, 4×4×4 k-mesh): 81 s on 16 vCPUs (AMD EPYC)."]}}